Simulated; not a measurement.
{"series": "Guests making the same hops into vacancies of amorphous Co₅₀Ti₅₀: hop 4, between sites of Co", "what_changes": "the guest", "about": "These values are gathered from the members' own records, and the series may have further members that aren't given here. A pair of members is compared in the methods that have both. The methods disagree on it if two put it in opposite orders, each by more than any stated margin, and it's otherwise too close to tell if one is within that margin. Signs are counted likewise. A percentage is null where the mean size is within the margin. Agreement between methods doesn't show that they're right.", "quantities": [{"quantity": "the energy of putting the guest on that site, against both elements, in eV", "methods_and_checks": ["Plane-wave PAW DFT, on paths that a learned potential proposed, in cells of 100 to 120 atoms that learned potentials quenched. The other methods are single points on them, and PBEsol's and RPBE's are scaled to their own volumes. This missed its check. In 14 cases in glasses of metals alone, changes between guests in the main method's mean activation over the host's own atom were set against those in measured activation energies of diffusion (Hahn et al., 1987; Dörner and Mehrer, 1991; Sharma et al., 1994; Faupel et al., 2003). They were off by a mean of 0.28 eV, or 99% of their measured size, and 3 of the 6 over 0.3 eV had the right sign. No barrier, binding, substitution energy or vacancy's energy was checked by itself. Sites differ, and one guest's barriers in one host scatter by a median 60% of their mean."], "members": [{"member": "Li"}, {"member": "Be"}, {"member": "B"}, {"member": "Na"}, {"member": "Mg"}, {"member": "Al"}, {"member": "Si"}, {"member": "K"}, {"member": "Ti"}, {"member": "V"}, {"member": "Cr"}, {"member": "Mn"}, {"member": "Fe"}, {"member": "Cu"}, {"member": "Zn"}, {"member": "Ga"}, {"member": "Ge"}, {"member": "Y"}, {"member": "Zr"}, {"member": "Mo"}, {"member": "Ru"}, {"member": "Rh"}, {"member": "Pd"}, {"member": "Ag"}, {"member": "Sn"}, {"member": "Sb"}, {"member": "La"}, {"member": "Hf"}, {"member": "Ta"}, {"member": "W"}, {"member": "Re"}, {"member": "Ir"}, {"member": "Pt"}, {"member": "Au"}, {"member": "Bi"}]}, {"quantity": "the guest's binding to the vacancy, positive where they attract, in eV", "methods_and_checks": ["Plane-wave PAW DFT, on paths that a learned potential proposed, in cells of 100 to 120 atoms that learned potentials quenched. The other methods are single points on them, and PBEsol's and RPBE's are scaled to their own volumes. This missed its check. In 14 cases in glasses of metals alone, changes between guests in the main method's mean activation over the host's own atom were set against those in measured activation energies of diffusion (Hahn et al., 1987; Dörner and Mehrer, 1991; Sharma et al., 1994; Faupel et al., 2003). They were off by a mean of 0.28 eV, or 99% of their measured size, and 3 of the 6 over 0.3 eV had the right sign. No barrier, binding, substitution energy or vacancy's energy was checked by itself. Sites differ, and one guest's barriers in one host scatter by a median 60% of their mean."], "members": [{"member": "Li"}, {"member": "Be"}, {"member": "B"}, {"member": "Na"}, {"member": "Mg"}, {"member": "Al"}, {"member": "Si"}, {"member": "K"}, {"member": "Ti"}, {"member": "V"}, {"member": "Cr"}, {"member": "Mn"}, {"member": "Fe"}, {"member": "Cu"}, {"member": "Zn"}, {"member": "Ga"}, {"member": "Ge"}, {"member": "Y"}, {"member": "Zr"}, {"member": "Mo"}, {"member": "Ru"}, {"member": "Rh"}, {"member": "Pd"}, {"member": "Ag"}, {"member": "Sn"}, {"member": "Sb"}, {"member": "La"}, {"member": "Hf"}, {"member": "Ta"}, {"member": "W"}, {"member": "Re"}, {"member": "Ir"}, {"member": "Pt"}, {"member": "Au"}, {"member": "Bi"}]}, {"quantity": "the hop's barrier, in eV", "methods_and_checks": ["Plane-wave PAW DFT, on paths that a learned potential proposed, in cells of 100 to 120 atoms that learned potentials quenched. The other methods are single points on them, and PBEsol's and RPBE's are scaled to their own volumes. This missed its check. In 14 cases in glasses of metals alone, changes between guests in the main method's mean activation over the host's own atom were set against those in measured activation energies of diffusion (Hahn et al., 1987; Dörner and Mehrer, 1991; Sharma et al., 1994; Faupel et al., 2003). They were off by a mean of 0.28 eV, or 99% of their measured size, and 3 of the 6 over 0.3 eV had the right sign. No barrier, binding, substitution energy or vacancy's energy was checked by itself. Sites differ, and one guest's barriers in one host scatter by a median 60% of their mean."], "members": [{"member": "Li"}, {"member": "Be"}, {"member": "B"}, {"member": "Na"}, {"member": "Mg"}, {"member": "Al"}, {"member": "Si"}, {"member": "K"}, {"member": "Ti"}, {"member": "V"}, {"member": "Cr"}, {"member": "Mn"}, {"member": "Fe"}, {"member": "Co"}, {"member": "Cu"}, {"member": "Zn"}, {"member": "Ga"}, {"member": "Ge"}, {"member": "Y"}, {"member": "Zr"}, {"member": "Mo"}, {"member": "Ru"}, {"member": "Rh"}, {"member": "Pd"}, {"member": "Ag"}, {"member": "Sn"}, {"member": "Sb"}, {"member": "La"}, {"member": "Hf"}, {"member": "Ta"}, {"member": "W"}, {"member": "Re"}, {"member": "Ir"}, {"member": "Pt"}, {"member": "Au"}, {"member": "Bi"}]}, {"quantity": "the energy of forming the vacancy beside the guest and making the hop, over that for the host's own atom, in eV", "methods_and_checks": ["Plane-wave PAW DFT, on paths that a learned potential proposed, in cells of 100 to 120 atoms that learned potentials quenched. The other methods are single points on them, and PBEsol's and RPBE's are scaled to their own volumes. This missed its check. In 14 cases in glasses of metals alone, changes between guests in the main method's mean activation over the host's own atom were set against those in measured activation energies of diffusion (Hahn et al., 1987; Dörner and Mehrer, 1991; Sharma et al., 1994; Faupel et al., 2003). They were off by a mean of 0.28 eV, or 99% of their measured size, and 3 of the 6 over 0.3 eV had the right sign. No barrier, binding, substitution energy or vacancy's energy was checked by itself. Sites differ, and one guest's barriers in one host scatter by a median 60% of their mean."], "members": [{"member": "Li"}, {"member": "Be"}, {"member": "B"}, {"member": "Na"}, {"member": "Mg"}, {"member": "Al"}, {"member": "Si"}, {"member": "K"}, {"member": "Ti"}, {"member": "V"}, {"member": "Cr"}, {"member": "Mn"}, {"member": "Fe"}, {"member": "Cu"}, {"member": "Zn"}, {"member": "Ga"}, {"member": "Ge"}, {"member": "Y"}, {"member": "Zr"}, {"member": "Mo"}, {"member": "Ru"}, {"member": "Rh"}, {"member": "Pd"}, {"member": "Ag"}, {"member": "Sn"}, {"member": "Sb"}, {"member": "La"}, {"member": "Hf"}, {"member": "Ta"}, {"member": "W"}, {"member": "Re"}, {"member": "Ir"}, {"member": "Pt"}, {"member": "Au"}, {"member": "Bi"}]}]}